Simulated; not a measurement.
{"material": "amorphous SiO₂/largely crystalline HfO₂ with an oxide layer of 75% Al and 25% Ti", "family": "dipole layers between amorphous silica and largely crystalline hafnia", "design": {"dopant": "Al", "codopant": "Ti", "share": 25}, "added_cations_1e14_per_cm2": {"Al": 5.44, "Ti": 1.81}, "method": "Learned potentials made this structure. NEP89 quenched the two films, and PET-MAD relaxed them, and then, with every mass set to 25 u, melted the middle of the stack at 5000 K, held it at 3200 K for 4.5 ps, cooled it to 1400 K in 9 ps and then to 100 K, and relaxed it. r²SCAN at 500 eV (PAW, Γ point, dipole correction) then relaxed it for up to 12 steps, towards 0.12 eV/Å. Atoms tagged 0 stayed where the potentials put them, and those tagged 2 moved as one body. The undoped stacks' and crystalline oxides' values were calculated beforehand in the DFT code, with the same PAW files. A threshold shift is the vacuum step of a blank, which is the same stack with a layer of HfO₂, less this stack's.", "check_against_measurements": "This method missed its check: for six elements, differences between mean shifts were 0.32 V off, where 0.25 was allowed and predicting no change gives 0.44. That supports a large change's direction, and not its size. The other quantities are unchecked. Measured with Al alone, in other stacks: +40 mV for each 10¹⁴/cm² (Suarez-Segovia et al., IEEE Electron Device Letters), and +0.12 V for 0.56 nm of its oxide (Zheng et al., IEEE Transactions on Electron Devices, 2022). Measured with Ti alone, in other stacks: about +0.25 V for 1 nm of its oxide (Maeng et al., Applied Physics Letters 96, 082905, 2010).", "limits": "There is no silicon channel, gate metal or fixed charge, and the layer was put at the interface by hand. The potentials have no explicit long-range electrostatics. PET-MAD's energies favour large dipoles more than r²SCAN's do, so it probably exaggerates differences between layers. The slab's free faces can set its gap. The melt's height is fixed by an assumed volume for each oxide, which the added thickness mostly repeats.", "note": "This is one small glass. Its step scatters from glass to glass by 0.6 to 1.2 V, depending on the layer, so only the mean of many is a prediction. A state's shares are as the DFT code divides it among the atoms, and another division would give other shares.", "zero_of_the_shifts": "The blank only adds HfO₂ to HfO₂, which should shift nothing, yet its vacuum step lies 0.26 ± 0.05 V from that of the stack with no layer, for an unknown cause. So the zero of these shifts is unsure by about that much, and those from the blank were mostly more negative than the measured ones.", "threshold_shift_of_all_cells_V": {"mean": 0.167, "standard_error": 0.069, "cells": 128, "mean_from_the_stack_with_no_layer": 0.431}, "r2SCAN": {"vacuum_step_hafnia_less_silica_eV": -1.72, "slab_gap_eV": 3.468, "highest_filled_state_shares": {"O": 0.95, "Si": 0.02, "Hf": 0.01, "Ti": 0.0, "Al": 0.01}, "lowest_empty_state_shares": {"O": 0.22, "Si": 0.0, "Hf": 0.07, "Ti": 0.71, "Al": 0.0}, "threshold_shift_V": -0.135, "largest_force_left_eV_per_angstrom": 0.05, "dopants": {"Al": {"effective_coordination_number": 4.09, "oxygen_bond_angstrom": 1.783, "share_of_its_oxygens_on_Si": 0.43, "share_of_its_oxygens_on_Hf": 0.61}, "Ti": {"effective_coordination_number": 3.7, "oxygen_bond_angstrom": 1.842, "share_of_its_oxygens_on_Si": 0.12, "share_of_its_oxygens_on_Hf": 0.75}}, "Si_O_Si_bridges": 41, "oxygens_on_one_Si": 14, "O_O_bonds": 0}, "structure_from_the_learned_potentials": {"cell_angstrom": [10.5, 10.5, 29.0], "elements": "O O O O O O O O O O Si O O Si O Si O Si Si Si O O Si O Si Si O O O O O O O O O Si Si Si Si O O O O Si Si Si Si O O O O O O Si O Si Si Si O Si Si O O O Si O O O O O O O Hf O O Hf O O O Hf Hf O Hf O Hf Hf Hf Hf O Hf O O Hf O O O Hf Hf Hf O O O O O O O O O O O O Hf Hf O Hf Hf O O O Hf O O Hf O O O O O Hf O O O O O O Hf O O Hf O O O O Hf O O O O O O Ti O O O O O O Al Al O Al Ti Al Al Al", "tags": "000000101001100110010111001110000001011111110011010100101011101010111111111211222211112211212122112222211112221211221211111121212122122122112222111111111111111111111", "positions_angstrom": [[5.554, 1.892, 6.446], [6.562, 4.452, 5.938], [10.26, 9.547, 7.884], [0.335, 1.472, 9.003], [4.855, 10.169, 7.811], [3.696, 0.195, 5.47], [3.047, 0.355, 17.294], [0.95, 10.071, 5.557], [1.416, 8.39, 12.502], [6.982, 8.707, 7.912], [5.445, 3.518, 6.741], [5.053, 4.601, 12.538], [4.575, 0.895, 11.59], [2.313, 3.588, 6.374], [0.058, 5.784, 8.149], [3.513, 7.083, 9.792], [3.067, 2.978, 12.019], [0.138, 5.9, 6.535], [1.889, 1.726, 8.606], [6.47, 8.277, 13.654], [4.656, 7.613, 8.716], [2.407, 5.902, 9.397], [4.048, 4.071, 18.301], [8.091, 3.793, 9.763], [2.177, 0.62, 5.93], [10.296, 10.442, 9.212], [8.525, 4.152, 12.416], [2.105, 0.581, 12.475], [9.462, 2.19, 11.32], [8.821, 9.131, 5.853], [3.919, 3.954, 6.283], [5.776, 3.847, 8.331], [0.394, 7.495, 6.185], [2.238, 0.575, 7.539], [6.264, 9.827, 5.67], [5.803, 10.4, 11.542], [7.304, 8.705, 6.298], [3.055, 1.451, 11.534], [0.75, 5.784, 9.619], [0.36, 7.123, 10.439], [8.788, 0.116, 9.792], [6.386, 5.569, 10.416], [4.139, 3.121, 14.471], [3.689, 3.934, 13.155], [7.601, 5.665, 6.381], [6.919, 4.729, 9.135], [8.733, 0.738, 11.283], [5.673, 9.45, 12.864], [7.612, 5.646, 8.003], [2.664, 8.402, 10.121], [9.173, 5.46, 5.934], [8.028, 8.615, 13.807], [2.057, 3.175, 7.922], [10.387, 9.056, 6.341], [0.633, 9.763, 10.366], [5.102, 0.3, 6.327], [5.522, 5.919, 11.759], [5.566, 8.991, 8.677], [4.225, 6.663, 11.168], [1.251, 8.397, 10.923], [9.194, 3.753, 10.954], [7.103, 7.134, 5.844], [6.262, 6.886, 12.853], [1.957, 2.213, 5.508], [2.103, 5.693, 14.821], [1.336, 4.87, 6.024], [5.838, 9.491, 10.197], [0.8, 6.7, 14.88], [6.893, 3.543, 14.802], [0.052, 4.543, 10.464], [2.743, 1.521, 9.939], [7.155, 0.816, 11.7], [4.313, 9.853, 15.978], [0.851, 1.62, 15.613], [5.916, 6.286, 17.13], [1.367, 7.263, 21.997], [1.752, 4.452, 15.789], [7.619, 2.658, 17.026], [8.367, 5.898, 23.473], [10.117, 4.598, 23.102], [4.869, 2.014, 22.0], [4.869, 5.895, 23.469], [10.232, 6.231, 19.347], [8.489, 2.326, 19.808], [3.185, 8.218, 19.255], [9.947, 7.635, 15.933], [6.615, 9.847, 23.099], [6.62, 4.602, 23.1], [2.503, 5.038, 13.379], [6.627, 2.81, 18.834], [6.616, 8.375, 21.707], [6.707, 8.23, 18.328], [1.366, 2.013, 22.002], [9.929, 6.074, 17.376], [1.366, 8.703, 23.522], [8.365, 0.645, 23.477], [8.443, 4.643, 16.643], [10.363, 10.266, 19.553], [10.115, 9.849, 23.1], [3.118, 3.124, 21.716], [10.117, 3.125, 21.714], [8.364, 8.704, 23.519], [4.87, 3.455, 23.527], [3.45, 6.466, 15.257], [3.41, 5.499, 17.93], [5.019, 1.844, 19.878], [4.466, 9.802, 19.505], [4.864, 0.645, 23.472], [10.117, 8.374, 21.71], [3.117, 8.376, 21.71], [4.829, 7.21, 19.926], [8.366, 7.263, 21.995], [1.196, 10.421, 16.421], [3.815, 8.23, 17.321], [4.866, 7.263, 21.996], [3.118, 4.598, 23.102], [1.366, 7.262, 19.83], [1.368, 5.894, 23.47], [5.546, 0.882, 15.743], [6.578, 9.745, 19.633], [6.787, 0.663, 18.282], [9.541, 3.816, 15.003], [8.124, 0.676, 16.74], [5.301, 4.425, 19.364], [8.368, 3.456, 23.527], [8.378, 6.88, 19.893], [10.114, 5.846, 21.515], [0.092, 9.571, 14.727], [8.367, 2.012, 22.002], [8.559, 9.625, 19.852], [1.366, 3.452, 23.53], [3.11, 0.597, 21.516], [1.844, 9.794, 19.441], [3.117, 5.848, 21.516], [10.113, 0.596, 21.517], [3.202, 1.026, 19.301], [4.867, 8.703, 23.523], [6.614, 0.597, 21.516], [6.496, 6.229, 19.212], [8.231, 9.172, 16.368], [1.364, 0.644, 23.474], [6.619, 5.847, 21.512], [6.62, 3.125, 21.713], [3.116, 9.85, 23.1], [8.121, 6.561, 15.842], [0.399, 8.73, 17.318], [0.402, 4.417, 19.578], [8.428, 1.107, 14.698], [7.732, 4.668, 18.548], [9.926, 0.667, 17.783], [10.206, 2.888, 19.146], [1.02, 1.662, 19.775], [2.637, 9.821, 14.939], [2.97, 2.944, 18.658], [9.537, 10.426, 12.398], [10.072, 3.398, 17.39], [5.095, 3.307, 17.213], [9.007, 10.047, 13.97], [6.967, 7.763, 16.57], [5.808, 8.376, 15.236], [0.555, 3.276, 15.899], [8.318, 3.04, 13.894], [1.535, 9.794, 13.468], [5.404, 2.678, 15.551], [4.196, 6.542, 16.775]]}, "structure_after_r2SCAN": {"cell_angstrom": [10.5, 10.5, 29.0], "elements": "O O O O O O O O O O Si O O Si O Si O Si Si Si O O Si O Si Si O O O O O O O O O Si Si Si Si O O O O Si Si Si Si O O O O O O Si O Si Si Si O Si Si O O O Si O O O O O O O Hf O O Hf O O O Hf Hf O Hf O Hf Hf Hf Hf O Hf O O Hf O O O Hf Hf Hf O O O O O O O O O O O O Hf Hf O Hf Hf O O O Hf O O Hf O O O O O Hf O O O O O O Hf O O Hf O O O O Hf O O O O O O Ti O O O O O O Al Al O Al Ti Al Al Al", "tags": "000000101001100110010111001110000001011111110011010100101011101010111111111211222211112211212122112222211112221211221211111121212122122122112222111111111111111111111", "positions_angstrom": [[5.554, 1.892, 6.446], [6.562, 4.452, 5.938], [10.26, 9.547, 7.884], [0.335, 1.472, 9.003], [4.855, 10.169, 7.811], [3.696, 0.195, 5.47], [3.364, 0.509, 17.078], [0.95, 10.071, 5.557], [1.506, 8.38, 12.443], [6.982, 8.707, 7.912], [5.445, 3.518, 6.741], [5.156, 4.58, 12.397], [4.633, 0.999, 11.565], [2.313, 3.588, 6.374], [0.058, 5.784, 8.149], [3.519, 7.065, 9.762], [3.06, 3.041, 11.979], [0.138, 5.9, 6.535], [1.889, 1.726, 8.606], [6.533, 8.331, 13.504], [4.656, 7.613, 8.716], [2.446, 5.858, 9.367], [4.495, 4.25, 18.088], [8.092, 3.776, 9.749], [2.177, 0.62, 5.93], [10.296, 10.442, 9.212], [8.681, 4.489, 12.308], [2.127, 0.63, 12.364], [9.256, 2.304, 11.584], [8.821, 9.131, 5.853], [3.919, 3.954, 6.283], [5.776, 3.847, 8.331], [0.394, 7.495, 6.185], [2.238, 0.575, 7.539], [6.264, 9.827, 5.67], [5.781, 10.41, 11.533], [7.304, 8.705, 6.298], [3.099, 1.518, 11.481], [0.798, 5.734, 9.586], [0.388, 7.04, 10.453], [8.817, 0.227, 9.832], [6.43, 5.641, 10.362], [4.243, 3.195, 14.378], [3.788, 3.988, 13.055], [7.601, 5.665, 6.381], [6.919, 4.729, 9.135], [8.746, 0.73, 11.364], [5.542, 9.445, 12.842], [7.612, 5.646, 8.003], [2.639, 8.37, 10.04], [9.173, 5.46, 5.934], [8.055, 8.75, 13.502], [2.057, 3.175, 7.922], [10.387, 9.056, 6.341], [0.604, 9.702, 10.341], [5.102, 0.3, 6.327], [5.56, 5.957, 11.695], [5.566, 8.991, 8.677], [4.238, 6.688, 11.15], [1.254, 8.349, 10.878], [9.213, 3.835, 10.914], [7.103, 7.134, 5.844], [6.306, 6.91, 12.783], [1.957, 2.213, 5.508], [2.468, 5.897, 14.712], [1.336, 4.87, 6.024], [5.823, 9.499, 10.196], [1.277, 7.02, 14.855], [7.065, 3.489, 14.431], [0.132, 4.437, 10.372], [2.794, 1.549, 9.897], [7.173, 0.713, 11.767], [4.586, 9.97, 15.72], [1.23, 1.852, 15.316], [6.39, 6.469, 16.944], [1.871, 7.42, 21.778], [2.043, 4.694, 15.691], [8.028, 2.917, 16.786], [8.871, 6.054, 23.254], [10.621, 4.755, 22.883], [5.373, 2.17, 21.781], [5.373, 6.051, 23.25], [10.736, 6.337, 19.191], [8.959, 2.518, 19.576], [3.661, 8.371, 19.06], [10.398, 7.867, 15.912], [7.119, 10.003, 22.88], [7.124, 4.758, 22.881], [2.686, 5.18, 13.264], [7.071, 3.01, 18.624], [7.12, 8.531, 21.488], [7.232, 8.447, 18.095], [1.87, 2.169, 21.783], [10.4, 6.253, 17.231], [1.87, 8.86, 23.304], [8.869, 0.802, 23.258], [8.916, 4.886, 16.501], [10.86, 10.361, 19.261], [10.619, 10.005, 22.881], [3.622, 3.28, 21.497], [10.621, 3.281, 21.495], [8.868, 8.86, 23.3], [5.374, 3.611, 23.308], [3.898, 6.561, 15.045], [3.877, 5.688, 17.721], [5.507, 2.001, 19.665], [4.949, 9.974, 19.223], [5.368, 0.801, 23.253], [10.621, 8.53, 21.491], [3.621, 8.532, 21.491], [5.341, 7.405, 19.712], [8.87, 7.419, 21.776], [1.532, 10.7, 16.19], [4.2, 8.38, 17.109], [5.37, 7.419, 21.777], [3.622, 4.755, 22.883], [1.858, 7.384, 19.616], [1.872, 6.05, 23.252], [5.787, 1.004, 15.536], [7.055, 9.968, 19.406], [7.239, 0.875, 18.047], [9.807, 4.004, 14.786], [8.576, 0.984, 16.54], [5.766, 4.609, 19.135], [8.872, 3.612, 23.308], [8.879, 7.054, 19.681], [10.618, 6.002, 21.296], [0.333, 9.699, 14.646], [8.871, 2.168, 21.783], [9.035, 9.829, 19.64], [1.87, 3.608, 23.311], [3.613, 0.753, 21.297], [2.353, 9.92, 19.348], [3.621, 6.004, 21.297], [10.617, 0.752, 21.298], [3.668, 1.177, 19.084], [5.37, 8.859, 23.304], [7.118, 0.753, 21.297], [6.99, 6.428, 19.003], [8.594, 9.452, 15.967], [1.868, 0.8, 23.255], [7.123, 6.003, 21.294], [7.124, 3.282, 21.494], [3.619, 10.006, 22.882], [8.604, 6.82, 15.699], [0.712, 9.06, 17.345], [0.875, 4.515, 19.347], [8.738, 1.281, 14.533], [8.203, 4.852, 18.383], [10.38, 0.956, 17.567], [10.673, 2.992, 18.877], [1.496, 1.784, 19.524], [2.873, 9.917, 14.742], [3.443, 3.112, 18.489], [9.66, 10.451, 12.396], [10.483, 3.591, 17.148], [5.506, 3.477, 16.981], [9.106, 10.065, 13.996], [7.379, 7.987, 16.345], [6.062, 8.45, 15.136], [0.869, 3.492, 15.602], [8.579, 3.178, 13.633], [1.672, 9.812, 13.345], [5.631, 2.779, 15.316], [4.671, 6.716, 16.552]]}, "run_times": ["melt and quench of 2 cells with the learned potential PET-MAD, 64 runs (165 atoms): 2,324 to 6,083 s each on 4 vCPUs (AMD EPYC, Intel Xeon).", "r²SCAN relaxation, 128 runs (165 atoms): 109 to 715 s each on 16 vCPUs (AMD EPYC, Intel Xeon).", "HSE06 single point, 4 runs (165 atoms): 461 to 932 s each on 16 vCPUs (AMD EPYC, Intel Xeon)."]}